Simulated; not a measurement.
{"series": "surface segregation, as the dopant changes (its sublattice: cation sites; crystal: InP; face: (001)-2×4 with mixed dimers; cover: none)", "what_changes": "the dopant", "about": "These values are gathered from the members' own records, and the series may have further members that aren't given here. A pair of members is compared in the methods that have both. The methods disagree on it if two put it in opposite orders, each by more than any stated margin, and it's otherwise too close to tell if one is within that margin. Signs are counted likewise. A percentage is null where the mean size is within the margin. Agreement between methods doesn't show that they're right.", "quantities": [{"quantity": "the segregation energy from a deep layer to the lowest site in the outermost layer of the atoms that it replaces, with any cover left in place, in eV", "methods_and_checks": ["Plane-wave PAW DFT on slabs in the DFT code, with no zero-point terms. The structures were relaxed with r²SCAN+rVV10, and any other method is a single point on those. This sort of step missed our check against measurements. Against 6 measured segregation enthalpies on Si(001) and Ge(001), r²SCAN+rVV10 was off by 0.29 eV on average (53% of their mean size), and too low in 4. On the same structures the error was 0.30 eV (53%) in HSE06-D3(BJ), 0.26 eV (47%) in rev-vdW-DF2, 0.28 eV (51%) in RPBE. Of 9 differences over 0.3 eV between those cases, r²SCAN+rVV10 had the right sign in 8, and was off by 0.39 eV (72%) on average. The references are all one laboratory's, from growth that may not have reached equilibrium, and no compound was checked. RPBE has no dispersion term, so can put a state that dispersion binds, as it does a large adsorbed molecule, far too high. The methods' agreement is therefore also counted without it. "], "members": [{"member": "Al", "r²SCAN+rVV10": 0.98, "HSE06-D3(BJ)": 0.97, "rev-vdW-DF2": 1.01, "RPBE": 0.99, "ωB97M-V": 0.95}, {"member": "B", "note": "Its own record lists a doubt.", "r²SCAN+rVV10": 0.35, "HSE06-D3(BJ)": 0.42, "rev-vdW-DF2": 0.58, "RPBE": 0.42, "ωB97M-V": 0.37}, {"member": "Be", "note": "Its own record lists a doubt.", "r²SCAN+rVV10": 0.69, "HSE06-D3(BJ)": 0.73, "rev-vdW-DF2": 0.81, "RPBE": 0.67}, {"member": "Cd", "r²SCAN+rVV10": -0.4, "HSE06-D3(BJ)": -0.42, "rev-vdW-DF2": -0.43, "RPBE": -0.5}, {"member": "Ga", "r²SCAN+rVV10": 0.33, "HSE06-D3(BJ)": 0.33, "rev-vdW-DF2": 0.33, "RPBE": 0.3, "ωB97M-V": 0.31}, {"member": "Ge", "note": "Its own record lists a doubt. Its deep reference's carrier lies at the surface, so the value depends on that depth.", "r²SCAN+rVV10": -0.66, "HSE06-D3(BJ)": -0.72, "rev-vdW-DF2": -0.39, "RPBE": -0.44}, {"member": "Mg", "r²SCAN+rVV10": 0.3, "HSE06-D3(BJ)": 0.26, "rev-vdW-DF2": 0.27, "RPBE": 0.29}, {"member": "Si", "note": "Its own record lists a doubt. Its deep reference's carrier lies at the surface, so the value depends on that depth.", "r²SCAN+rVV10": -0.02, "HSE06-D3(BJ)": -0.09, "rev-vdW-DF2": 0.28, "RPBE": 0.2}, {"member": "Zn", "note": "Its own record lists a doubt. Its deep reference's carrier lies at the surface, so the value depends on that depth.", "r²SCAN+rVV10": 0.06, "HSE06-D3(BJ)": 0.02, "rev-vdW-DF2": 0.01, "RPBE": -0.08}], "agreement": {"margin": 0.03, "all methods but RPBE": {"on_each_member's_sign": {"agree": 7, "disagree": 1, "too_close_to_tell": 1}, "on_each_pair's_order": {"agree": 31, "disagree": 2, "too_close_to_tell": 3}}, "all methods": {"on_each_member's_sign": {"agree": 7, "disagree": 2}, "on_each_pair's_order": {"agree": 31, "disagree": 2, "too_close_to_tell": 3}}, "HSE06-D3(BJ) against r²SCAN+rVV10": {"on_each_member's_sign": {"agree": 7, "disagree": 0, "too_close_to_tell": 2}, "on_each_pair's_order": {"agree": 34, "disagree": 0, "too_close_to_tell": 2}, "mean_difference": -0.0144, "mean_absolute_difference_as_percent_of_the_mean_size": 9.2, "mean_absolute_difference_in_changes_between_members_as_percent_of_their_mean_size": 8.9}, "rev-vdW-DF2 against r²SCAN+rVV10": {"on_each_member's_sign": {"agree": 7, "disagree": 0, "too_close_to_tell": 2}, "on_each_pair's_order": {"agree": 31, "disagree": 2, "too_close_to_tell": 3}, "mean_difference": 0.0933, "mean_absolute_difference_as_percent_of_the_mean_size": 28.0, "mean_absolute_difference_in_changes_between_members_as_percent_of_their_mean_size": 27.1}, "ωB97M-V against r²SCAN+rVV10": {"on_each_member's_sign": {"agree": 3, "disagree": 0}, "on_each_pair's_order": {"agree": 2, "disagree": 0, "too_close_to_tell": 1}, "mean_difference": -0.01, "mean_absolute_difference_as_percent_of_the_mean_size": 4.2, "mean_absolute_difference_in_changes_between_members_as_percent_of_their_mean_size": 7.7}, "RPBE against r²SCAN+rVV10": {"on_each_member's_sign": {"agree": 7, "disagree": 1, "too_close_to_tell": 1}, "on_each_pair's_order": {"agree": 32, "disagree": 2, "too_close_to_tell": 2}, "mean_difference": 0.0244, "mean_absolute_difference_as_percent_of_the_mean_size": 21.6, "mean_absolute_difference_in_changes_between_members_as_percent_of_their_mean_size": 24.3}}}, {"quantity": "the segregation energy from a deep layer to the lowest site in the second outermost layer of the atoms that it replaces, with any cover left in place, in eV", "methods_and_checks": ["Plane-wave PAW DFT on slabs in the DFT code, with no zero-point terms. The structures were relaxed with r²SCAN+rVV10, and any other method is a single point on those. This sort of step missed our check against measurements. Against 6 measured segregation enthalpies on Si(001) and Ge(001), r²SCAN+rVV10 was off by 0.29 eV on average (53% of their mean size), and too low in 4. On the same structures the error was 0.30 eV (53%) in HSE06-D3(BJ), 0.26 eV (47%) in rev-vdW-DF2, 0.28 eV (51%) in RPBE. Of 9 differences over 0.3 eV between those cases, r²SCAN+rVV10 had the right sign in 8, and was off by 0.39 eV (72%) on average. The references are all one laboratory's, from growth that may not have reached equilibrium, and no compound was checked. RPBE has no dispersion term, so can put a state that dispersion binds, as it does a large adsorbed molecule, far too high. The methods' agreement is therefore also counted without it. "], "members": [{"member": "Al", "r²SCAN+rVV10": 0.32, "HSE06-D3(BJ)": 0.31, "rev-vdW-DF2": 0.33, "RPBE": 0.29, "ωB97M-V": 0.3}, {"member": "B", "note": "Its own record lists a doubt.", "r²SCAN+rVV10": -0.28, "HSE06-D3(BJ)": -0.29, "rev-vdW-DF2": -0.29, "RPBE": -0.43, "ωB97M-V": -0.34}, {"member": "Be", "note": "Its own record lists a doubt.", "r²SCAN+rVV10": -0.02, "HSE06-D3(BJ)": 0.02, "rev-vdW-DF2": 0.09, "RPBE": -0.05}, {"member": "Cd", "r²SCAN+rVV10": -0.54, "HSE06-D3(BJ)": -0.57, "rev-vdW-DF2": -0.52, "RPBE": -0.56}, {"member": "Ga", "r²SCAN+rVV10": 0.17, "HSE06-D3(BJ)": 0.17, "rev-vdW-DF2": 0.14, "RPBE": 0.11, "ωB97M-V": 0.16}, {"member": "Ge", "note": "Its own record lists a doubt. Its deep reference's carrier lies at the surface, so the value depends on that depth.", "r²SCAN+rVV10": -0.81, "HSE06-D3(BJ)": -0.83, "rev-vdW-DF2": -0.61, "RPBE": -0.67}, {"member": "Mg", "r²SCAN+rVV10": -0.13, "HSE06-D3(BJ)": -0.17, "rev-vdW-DF2": -0.09, "RPBE": -0.06}, {"member": "Si", "note": "Its own record lists a doubt. Its deep reference's carrier lies at the surface, so the value depends on that depth.", "r²SCAN+rVV10": -0.33, "HSE06-D3(BJ)": -0.36, "rev-vdW-DF2": -0.21, "RPBE": -0.26}, {"member": "Zn", "note": "Its own record lists a doubt. Its deep reference's carrier lies at the surface, so the value depends on that depth.", "r²SCAN+rVV10": -0.28, "HSE06-D3(BJ)": -0.31, "rev-vdW-DF2": -0.28, "RPBE": -0.37}], "agreement": {"margin": 0.03, "all methods but RPBE": {"on_each_member's_sign": {"agree": 8, "disagree": 0, "too_close_to_tell": 1}, "on_each_pair's_order": {"agree": 33, "disagree": 2, "too_close_to_tell": 1}}, "all methods": {"on_each_member's_sign": {"agree": 8, "disagree": 1}, "on_each_pair's_order": {"agree": 32, "disagree": 2, "too_close_to_tell": 2}}, "HSE06-D3(BJ) against r²SCAN+rVV10": {"on_each_member's_sign": {"agree": 8, "disagree": 0, "too_close_to_tell": 1}, "on_each_pair's_order": {"agree": 35, "disagree": 0, "too_close_to_tell": 1}, "mean_difference": -0.0144, "mean_absolute_difference_as_percent_of_the_mean_size": 7.3, "mean_absolute_difference_in_changes_between_members_as_percent_of_their_mean_size": 6.3}, "rev-vdW-DF2 against r²SCAN+rVV10": {"on_each_member's_sign": {"agree": 8, "disagree": 0, "too_close_to_tell": 1}, "on_each_pair's_order": {"agree": 33, "disagree": 2, "too_close_to_tell": 1}, "mean_difference": 0.0511, "mean_absolute_difference_as_percent_of_the_mean_size": 18.8, "mean_absolute_difference_in_changes_between_members_as_percent_of_their_mean_size": 21.0}, "ωB97M-V against r²SCAN+rVV10": {"on_each_member's_sign": {"agree": 3, "disagree": 0}, "on_each_pair's_order": {"agree": 3, "disagree": 0}, "mean_difference": -0.03, "mean_absolute_difference_as_percent_of_the_mean_size": 11.7, "mean_absolute_difference_in_changes_between_members_as_percent_of_their_mean_size": 8.3}, "RPBE against r²SCAN+rVV10": {"on_each_member's_sign": {"agree": 8, "disagree": 0, "too_close_to_tell": 1}, "on_each_pair's_order": {"agree": 32, "disagree": 2, "too_close_to_tell": 2}, "mean_difference": -0.0111, "mean_absolute_difference_as_percent_of_the_mean_size": 22.9, "mean_absolute_difference_in_changes_between_members_as_percent_of_their_mean_size": 25.7}}}]}